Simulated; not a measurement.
{"formula": "Cs5LiFe2F12", "space_group": "R-3m", "property": "band gap", "method": {"name": "HSE06, without phonons or spin–orbit coupling", "program": "dft", "known_error": "In our tests on 44 magnetic insulators of 3d metals, HSE06 missed the measured gap, mostly an edge of absorption, by 0.7 eV on average, and was usually too wide."}, "notes": ["Excitations within a partly filled d shell can absorb light far below this gap.", "Coordinates of k are in the reciprocal axes of the conventional cell.", "The remaining notes are on the crystal's structure and ground state.", "r²SCAN+U can choose the wrong magnetic order, or give one to a crystal that really has none."], "caution": "The crystal's structure or ground state is in some doubt; see the notes after the results.", "structure": {"cell": {"a": 6.322, "c": 34.301}, "sites": [["Cs", "3a", 0, 0, 0], ["Cs", "6c", 0, 0, 0.135], ["Cs", "6c", 0, 0, 0.268], ["Li", "3b", 0, 0, 0.5], ["Fe", "6c", 0, 0, 0.4237], ["F", "18h", 0.1386, 0.8614, 0.4609], ["F", "18h", 0.1476, 0.8524, 0.6062]], "relaxed_in": "r²SCAN+U (U = 2.5 eV on Fe)", "starting_structure": "a calculated one from the Open Quantum Materials Database"}, "values": {"band_gap_eV": 5.35, "gap_type": "direct", "valence_top_at": "zone-boundary point k = (0, 0.5, 1)", "conduction_bottom_at": "zone-boundary point k = (0, 0.5, 1)", "least_direct_gap_eV": 5.35, "sizes_of_the_largest_moments_within_atomic_spheres_μB": {"Fe": 4.09, "F": 0.1}}, "ground_state": {"method": "r²SCAN+U", "program": "dft", "energy_above_hull_meV_per_atom": 0, "band_gap_eV": 4.02, "magnetic_order": "antiferromagnetic", "kind_of_order_is_decided_in_this_method": false}, "notes_on_the_results": {"notes": ["The valence bands are as high at a point near k = (0.25, 0.25, 0), to within 0.01 eV.", "The remaining notes are on the crystal's structure and ground state.", "The crystal's relaxation moved far from the starting structure.", "The magnetic order is undecided, since the lowest states are too close to rank with confidence.", "The gap depends on the order: in r²SCAN+U and on the same k-points, another state, with a net moment of 10.0 μB per formula unit, has a gap that is 0.10 eV narrower."]}, "run_times": {"this_property": ["HSE06 single point with band energies (20 atoms, 16 k-points, bands at 2 k-points, spin-polarised): 2.0 min on 16 vCPUs (Intel Xeon)."]}}